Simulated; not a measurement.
{"formula": "LaFeO3", "space_group": "Pnma", "property": "each d shell's own U and V, and the gap and moments with them", "method": {"name": "linear response for U and V, starting from the crystal as relaxed in r²SCAN+U (U = 2.5 eV on Fe)", "program": "dft", "settings": {"element": "Fe"}, "run_in": "PBEsol+U+V", "as_run": ["The DFT code calculated U and V by linear response in PBEsol, in the ground state's magnetic order and with no atom moved, and repeated that until they were self-consistent."], "by_quantity": ["band gap, spin moment of Fe: PBEsol with its own U and V"], "in_general": "U, the repulsion within a d shell, and V, that with the ligands' p shells, come from their occupations' response to shifted levels, self-consistently in PBEsol, on the ground state's structure and magnetic order. A U belongs to its functional and orbitals, here the 2+ ions'. Gaps missed measured ones by 0.7 eV on average. A 3d oxide's valence top can be falsely O p, as in LiCoO₂. The DFT code calculates the states, their responses and each U and V. Our own scripts take means, gaps and orbitals' shares from its outputs, and the middle of any V that it gives only as a range.", "caveats": ["U and V are calculated, but the orbitals on which they act were chosen here partly for giving gaps nearer to some measured ones, perhaps including this crystal's."]}, "notes": ["The DFT code calculated U and V by linear response in PBEsol, in the ground state's magnetic order and with no atom moved, and repeated that until they were self-consistent."], "values": {"mean_U_by_linear_response_in_eV": 6.18, "mean_V_to_the_ligands_by_linear_response_in_eV": 0.93, "band_gap_by_PBEsol+U+V_in_eV": 3.11, "largest_moment_of_an_atom_by_PBEsol+U+V_in_μB": 3.88, "d_share_of_the_valence-band_top_by_PBEsol+U+V_in_%": 12}, "structure": {"cell": {"a": 5.588, "b": 7.869, "c": 5.557}, "sites": [["La", "4c", 0.0328, 0.25, 0.4928], ["Fe", "4a", 0, 0, 0], ["O", "4c", 0.4838, 0.25, 0.5769], ["O", "8d", 0.2154, 0.541, 0.716]], "relaxed_in": "r²SCAN+U (U = 2.5 eV on Fe)", "starting_structure": "a measured one from the Crystallography Open Database"}, "notes_on_the_results": {"notes": ["U: Fe 6.18 eV. V: Fe–O 0.93 eV at 2.01 Å.", "Raising the d levels of one Fe atom drives electrons out of its shell at 0.194 per eV with the potential held, and at 0.0926 once the other electrons have responded. U is roughly the difference of those two rates' reciprocals.", "Occupations of the natural d orbitals, out of 1: Fe, 5.78 electrons, majority 0.99 × 5 and minority 0.28 × 2, 0.09 × 3.", "Band gap: U and V give 3.11 eV, the same U alone gives 2.92 eV, and plain PBEsol gives 0.60 eV.", "Moments within atomic spheres, with U and V, with the same U alone and with neither, in turn: Fe 3.88, 3.94 and 3.52 μB.", "Within 0.3 eV of the k-mesh's band edges, the valence band is 83% O p and 12% Fe d, and the conduction band 79% Fe d, 6% O p and 15% other orbitals. Here d is counted on the 2+ ions' orbitals, and the other orbitals are all the rest, such as s bands and the other cations' empty shells. So large a U sinks the filled d levels too far: the top came out mostly O p even in oxides whose real top is a 3d shell's, such as LiCoO₂, so this can't show whether the real top is d or p."]}, "run_times": {"this_calculation": ["PBEsol+U+V self-consistent Hubbard parameters by DFPT with ground states and bands (20 atoms, 2×2×2 k-mesh, 4-point q-mesh, spin-polarised): 7.4 min on 16 vCPUs (Intel Xeon)."]}}